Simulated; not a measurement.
{"formula": "Mg3TiNi2", "space_group": "Fd-3m", "property": "vacancy", "of": {"defect": "Mg vacancy", "charge": 0}, "method": {"name": "r²SCAN supercell, relaxed in a fixed cell", "program": "dft", "known_error": "In 25 pure metals the vacancy's energy was 0.3 eV from the measured one on average and up to 1.1 eV off; no alloy or metallic compound was checked, and of magnetic compounds only two oxides, whose O vacancies were 0.3 and 0.9 eV too high."}, "notes": ["It is in a supercell of 96 atoms that repeats every 11.6 Å.", "In the compound the chemical potential of Mg is at most its element's, and wherever it is lower, the vacancy costs less by as much."], "values": {"formation_energy_with_its_atom_put_in_its_element_eV": 2.01, "the_same_with_no_atom_moved_eV": 2.18, "element_as": "hcp Mg (space group P6_3/mmc)", "change_of_net_moment_muB": 0.0}, "structure": {"origin_choice": 2, "cell": {"a": 11.562}, "sites": [["Mg", "48f", 0.4325, 0.125, 0.125], ["Ti", "16c", 0, 0, 0], ["Ni", "32e", 0.2043, 0.2043, 0.2043]], "relaxed_in": "r²SCAN", "starting_structure": "a calculated one from the Materials Project"}, "ground_state": {"method": "r²SCAN", "program": "dft", "energy_above_hull_meV_per_atom": 0, "magnetic_order": "none"}, "notes_on_the_results": {"notes": ["Relaxing moves the nearest atoms: 4 Ni by 0.06 Å outwards on average; 2 Ti by 0.12 Å inwards; 8 Mg by 0.04 Å inwards.", "A learned potential (PET-OMat) gave DFT its first guess, and found no other low minimum by pushing the atoms around this vacancy."]}, "run_times": {"this_property": ["The learned potential PET-OMat, relaxations of a supercell with a vacancy (95 atoms, 1 defect position): 36 s on 16 vCPUs (Intel Xeon).", "r²SCAN relaxation in a fixed cell, 2 runs (3×3×3 k-mesh, 4 steps): 1.9 min (96 atoms) and 1.9 min (95 atoms) on 16 vCPUs (AMD EPYC).", "r²SCAN single point, 5 runs: from 11 s (24 atoms, 500 k-points) to 4.4 min (95 atoms, 5×5×5 k-mesh) on 16 vCPUs (AMD EPYC), summing to 12 min.", "r²SCAN single point (24 atoms, 108 k-points): 15 s on 4 vCPUs (AMD EPYC).", "Together these used 4.3 vCPU-hours.", "Its runs, timed or not, include those on the perfect crystal, but not any shared ones behind its element's energy."]}}